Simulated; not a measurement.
{"formula": "Sr2CuZn2Sb3", "space_group": "P6_3/mmc", "property": "band gap", "method": {"name": "HSE06, without phonons or spin–orbit coupling, but for the values that name the coupling", "program": "dft", "known_error": "In our tests on 80 compounds of Cu or Ag, HSE06 missed the measured gap by 0.35 eV on average, and was usually too narrow."}, "notes": ["The change that spin–orbit coupling makes to the gap is from HSE06 made self-consistent with it."], "caution": "Some of these results are doubtful; see the notes after them.", "values": {"band_gap_eV": 0.13, "gap_type": "direct", "valence_top_at": "Γ", "conduction_bottom_at": "Γ", "least_direct_gap_eV": 0.13, "band_gap_with_spin_orbit_eV": 0.0}, "structure": {"cell": {"a": 4.494, "c": 24.105}, "sites": [["Sr", "4e", 0, 0, 0.1586], ["Cu", "2c", "1/3", "2/3", 0.25], ["Zn", "4f", "1/3", "2/3", 0.5427], ["Sb", "2d", "1/3", "2/3", 0.75], ["Sb", "4f", "1/3", "2/3", 0.0727]], "relaxed_in": "r²SCAN+rVV10", "starting_structure": "a calculated one, made by putting other elements into a structure from the Materials Project or the Crystallography Open Database and relaxing it with the learned potential PET-OMat"}, "ground_state": {"method": "r²SCAN+rVV10", "program": "dft", "energy_above_hull_meV_per_atom": 0, "band_gap_eV": 0.0, "band_gap_with_spin_orbit_eV": 0.0, "magnetic_order": "none"}, "notes_on_the_results": {"notes": ["With the coupling, any gap is under 0.05 eV.", "The remaining notes are on the crystal's structure and ground state.", "The ground state's bands, in r²SCAN+rVV10, touch or overlap only slightly, and that functional can close a real gap."]}, "run_times": {"this_property": ["HSE06 single point with band energies, 9 runs (16 atoms): from 26 s (16 k-points, bands at 3 k-points) to 2.0 min (72 k-points, bands at 3 k-points) on 16 vCPUs, summing to 7.6 min.", "HSE06+SOC single point with band energies (16 atoms, 25 k-points, bands at 1 k-point): 3.1 min on 16 vCPUs (Intel Xeon).", "Together these used 2.9 vCPU-hours."]}}